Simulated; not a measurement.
{"formula": "Cs2Rb3Br5", "space_group": "C2/m", "property": "point defect", "of": {"defect": "Cs vacancy"}, "method": {"name": "r²SCAN+rVV10 supercell at one k-point, searched from several starting structures in PBEsol, corrected for its size, and set against HSE06's band edges", "program": "VASP 6.6.1, with our DFT code for the band edges and the permittivity, and pydefect 0.10.1 for the correction"}, "notes": ["Charges from +1 to −1 were calculated, in a supercell of 50 atoms whose images lie 12.7 Å apart. There, at one mean-value k-point, away from Γ, VASP relaxed six defect structures with PBEsol, and then, with r²SCAN+rVV10, the best at each charge that the defect held. A relaxation stops, often at its first step in the second functional, once it is predicted to gain under 4 meV more in the first or 8 meV in the second, and that gain is counted. One that runs out of steps may have up to 50 meV left. The size correction (after Kumagai and Oba) uses a static permittivity of 4.7 to 5.9 by axis.", "The remaining notes are on the crystal's structure and ground state.", "The gap of a halide in r²SCAN+rVV10 is typically 25 to 35% too narrow, by our tests."], "caution": "Some of these results are doubtful; see the notes after them.", "structure": {"cell": {"a": 17.857, "b": 4.737, "c": 12.73, "beta": 126.7}, "sites": [["Cs", "4i", 0.17, 0, 0.7689], ["Rb", "2a", 0, 0, 0], ["Rb", "4i", 0.3864, 0, 0.6265], ["Br", "2d", 0, 0.5, 0.5], ["Br", "4i", 0.2076, 0, 0.3034], ["Br", "4i", 0.4027, 0, 0.0834]], "relaxed_in": "r²SCAN+rVV10", "starting_structure": "a calculated one from the Alexandria database"}, "values": {"stable_charges": null, "transition_levels": null, "formation_energy_with_fermi_level_at_valence_band_top_eV": null, "formation_energy_with_fermi_level_in_mid_gap_eV": null}, "ground_state": {"method": "r²SCAN+rVV10", "program": "our DFT code", "energy_above_hull_meV_per_atom": 54, "magnetic_order": "none"}, "notes_on_the_results": {"notes": ["The band edges are HSE06's, by our DFT code, 5.2 eV apart. Aligned by the mean electrostatic potential, HSE06's valence-band top lies 0.46 eV below r²SCAN+rVV10's, and its conduction-band bottom 0.27 eV above r²SCAN+rVV10's, whose gap is 4.47 eV with the supercell's settings. Unless it is said below, a deep level stays put while those edges move, so its depth changes by that edge's shift.", "The defect's levels aren't settled, since at a charge of +1 the whole cell rearranged. Started from the same rearrangement, the perfect supercell gains nothing that matters in PBEsol, so the rearrangement is the defect's own, and reaches too far for this cell.", "The study goes on without counting those runs of the defect, so none of the numbers below is settled. As the Fermi level rises through the gap, the defect's charge goes from 0 to −1. (0/−1) lies 1.60 eV above the valence-band top and 3.59 eV below the conduction-band bottom: its hole traps itself on a pair of Br that were 4.43 Å apart. That comes from the closed shell's own orbital, counted from the band edge, which avoids the self-interaction that spreads such a carrier. This level moves with that edge, so HSE06's shift is no part of its depth.", "At a charge of −1, its 7 nearest Br (at first 3.66 to 3.76 Å away) move about 0.25 Å outwards. At a charge of 0 the defect has the trapped hole. It is shared by two Br, which close from 4.43 to 3.01 Å and hold 54% and 43% of its orbital.", "Formation energy, not settled: 0.62 eV with the Fermi level in mid-gap (1.62 eV at the valence-band top and −1.98 eV at the conduction-band bottom), under the conditions of growth that favour the defect most, with a chemical potential, counted from the element at 0 K, of −3.04 eV for Cs, in equilibrium with Br₂ gas at 1000 K and 1 bar and solid CsBr from the Materials Project. Under the conditions that favour it least, it costs 2.89 eV more. Where the energy is below zero, the defect would form until it had moved the Fermi level. These energies put the crystal 54 meV per atom above its competing phases of other formulas, so it is taken as level with them, which narrows the chemical potentials' range or fixes them.", "At a charge of 0 the defect can capture an electron from the conduction-band bottom, which frees 3.59 eV. Its luminescence isn't settled, since its levels aren't, so these numbers are only for information. The atoms then move, by 14.9 amu^½ Å in mass-weighted distance, and give 1.70 eV to phonons, so the emission peaks at 1.89 eV. Of that relaxation, 0.30 eV is the correction for the cell's size, mostly for the ions' polarisation beyond it. The motion and its forces are only those within the cell. By the forces that set off that motion, the phonons' mean energy is 13 meV, and so the Huang–Rhys factor is 128. That makes the band 0.35 eV wide at half its height in the cold, and 0.71 eV at 300 K. The two states' parabolas cross 0.52 eV up, which is the classical barrier to capture without light. Any error in HSE06's gap passes into these energies.", "At a charge of +1 at least one starting structure didn't settle, or rearranged the whole cell, and is left out.", "These further numbers aren't settled. A state at a charge of +1 isn't counted, since the whole cell rearranged. If it is counted, then by r²SCAN+rVV10's own states, at +1, 0 and −1, without the trapped one, (+1/−1) lies 1.23 eV above the valence-band top."], "on_the_method": {"known_error": "This sort of defect wasn't checked systematically, but donors' levels deeper than 0.1 eV were 0.4 eV from measured ones on average, and anion vacancies' 0.6 eV; formation energies were 0.5 eV off for Schottky and Frenkel pairs, nearly all in halides, and a like calculation of neutral oxygen vacancies was 0.8 eV off."}}, "run_times": {"this_property": ["Our DFT code, r²SCAN single point, 2 runs (10 atoms): 9 s (24 k-points) and 19 s (108 k-points) on 4 vCPUs (Intel Xeon).", "Our DFT code, r²SCAN single point with band energies (10 atoms, 24 k-points, bands at 74 k-points): 11 s on 16 vCPUs (Intel Xeon).", "Our DFT code, r²SCAN single point with band energies, 2 runs (10 atoms): 12 s (24 k-points, bands at 5 k-points) and 12 s (54 k-points, bands at 4 k-points) on 4 vCPUs (Intel Xeon).", "Our DFT code, HSE06 single point (10 atoms, 24 k-points): 62 s on 16 vCPUs (Intel Xeon).", "Our DFT code, r²SCAN DFPT Γ-point phonons, permittivity and Born charges with their ground state (10 atoms, 24 k-points, further k-points of its own for the field's response): 27 s on 16 vCPUs (Intel Xeon).", "pydefect, finite-size charge corrections, 16 runs: 2 to 3 s each on 4 vCPUs (AMD EPYC), summing to 40 s.", "Its runs, timed or not, include those on the perfect crystal, and any on an element, but not those behind its hull of competing phases."]}}